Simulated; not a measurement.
{"formula": "Hf6Co16Si7", "space_group": "Fm-3m", "property": "surface energy and work function", "of": {"face": "(1 0 0)", "terminations": ["4 Co, with 4 Co at 0.60 Å and Hf at 0.99 Å beneath it as cut", "Hf4Si3, with 4 Co at 1.35 Å beneath it as cut"]}, "method": {"name": "r²SCAN on a slab", "program": "dft", "known_error": "In our r²SCAN tests on four faces of Fe and Ni, work functions were 0.25 to 1.0 eV too low, and Fe's mean surface energy matched measurement; other magnets' are untested."}, "notes": ["The slab was started in the crystal's magnetic order, and no other was tried at the face.", "The surface stress is rough: in our test on one face of a metal, it went from 0.8 to 1.9 N/m with the mesh and the thickness.", "The moments are sizes, for each element's outermost atoms, however deep those lie. Each is within a sphere whose radius is about 0.4 of its atom's shortest bond, so a change in that bond at the face changes the value by that alone.", "The cut breaks 25.1 Hf–Co (2.74 to 2.79 Å), 18.8 Co–Si (2.31 to 2.48 Å), 6.3 Co–Co (2.71 Å), 6.3 Hf–Hf (3.31 Å) and 6.3 Hf–Si (2.87 Å) bonds per nm², for the two new faces together.", "The slab's two sides differ, so its energy and stress are their means, and any pair of numbers is in the order of the terminations.", "The slab is bare and stoichiometric. A learned potential (PET-OMat) chose its cut and starting positions, from which r²SCAN relaxed it, with its middle held. A reconstruction may have been missed, and no other thickness was tried.", "The values leave out spin–orbit coupling.", "The remaining notes are on the crystal's structure and ground state.", "r²SCAN can give a metal moments that are too large, or that the real one lacks, and can choose the wrong order."], "structure": {"cell": {"a": 11.3}, "sites": [["Hf", "24e", 0.293, 0, 0], ["Co", "32f", 0.1197, 0.1197, 0.1197], ["Co", "32f", 0.3272, 0.3272, 0.3272], ["Si", "4a", 0, 0, 0], ["Si", "24d", 0, 0.25, 0.25]], "relaxed_in": "r²SCAN", "starting_structure": "a calculated one from the Materials Project", "slab": {"atoms": 58, "thickness_A": 11.3, "surface_cell": {"a": 7.99, "b": 7.99, "gamma": 90.0}}}, "values": {"mean_surface_energy_J_per_m2": 2.54, "work_function_eV": [4.37, 3.58], "mean_tensile_surface_stress_averaged_over_directions_N_per_m": 1.6, "outer_atoms_move_out_from_slab_middle_A": [{"Co": -0.04}, {"Hf": -0.12, "Si": {"least": -0.18, "greatest": 0.09}}], "moment_within_spheres_of_topmost_atoms_μB": [{"Co": 1.83}, {"Co": 1.01}], "their_moment_within_spheres_in_the_crystal_μB": [{"Co": 0.74}, {"Co": 0.74}]}, "ground_state": {"method": "r²SCAN", "program": "dft", "energy_above_hull_meV_per_atom": 0, "magnetic_order": "antiferromagnetic"}, "notes_on_the_results": {"notes": ["Another cut of this face gives 2.81 J/m², as the mean of its two sides."]}, "run_times": {"this_property": ["The learned potential PET-OMat, first guess at the structure, which DFT may not use (29 atoms): 9 s on 4 vCPUs (AMD EPYC).", "The learned potential PET-OMat, screening and relaxations of candidate slabs, 3 runs (at most 96 atoms): from 33 s (1 face) to 87 s (4 faces) on 16 vCPUs, summing to 3.0 min.", "r²SCAN relaxation in a fixed cell, 5 runs (spin-polarised, cell with vacuum, 6 steps): from 3.1 min (58 atoms, 25 k-points) to 12 min (87 atoms, 20 k-points) on 16 vCPUs (Intel Xeon), summing to 33 min.", "r²SCAN relaxation in a fixed cell (87 atoms, 20 k-points, spin-polarised, cell with vacuum, 6 steps): 30 s on one H100 GPU.", "r²SCAN single point, 7 runs (spin-polarised): from 4.3 min (58 atoms, 49 k-points, cell with vacuum) to 10 min (87 atoms, 35 k-points, cell with vacuum) on 16 vCPUs, summing to 48 min.", "r²SCAN single point, 2 runs (spin-polarised): 11 s (29 atoms, 490 k-points) and 20 s (87 atoms, 35 k-points, cell with vacuum) on one H100 GPU.", "Together these used 22 vCPU-hours and 60 s of an H100.", "These runs were for 6 cuts of its faces together."]}}